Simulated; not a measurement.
{"formula": "CsCaScF6", "space_group": "Imma", "property": "band gap", "method": {"name": "HSE06, without phonons or spin–orbit coupling, but for the values that name the coupling", "program": "dft"}, "notes": ["Coordinates of k are in the reciprocal axes of the conventional cell."], "values": {"band_gap_eV": 8.37, "gap_type": "indirect, but nearly direct", "valence_top_at": "zone-boundary point k = (0, 0.5, 0.5)", "conduction_bottom_at": "Γ", "least_direct_gap_eV": 8.39, "least_direct_gap_at": "Γ", "band_gap_with_spin_orbit_eV": 8.37}, "structure": {"cell": {"a": 7.881, "b": 7.888, "c": 11.052}, "sites": [["Cs", "4e", 0, 0.25, 0.6315], ["Ca", "4a", 0, 0, 0], ["Sc", "4c", 0.25, 0.25, 0.25], ["F", "4e", 0, 0.25, 0.2924], ["F", "4e", 0, 0.25, 0.9085], ["F", "16j", 0.2147, 0.0695, 0.1256]], "relaxed_in": "r²SCAN", "starting_structure": "a calculated one from the Alexandria database"}, "ground_state": {"method": "r²SCAN", "program": "dft", "energy_above_hull_meV_per_atom": 36, "band_gap_eV": 7.08, "magnetic_order": "none"}, "notes_on_the_results": {"notes": ["Spin–orbit coupling doesn't change the gap in r²SCAN on this structure, and so is taken not to change HSE06's."], "on_the_method": {"known_error": "In our tests on 19 halides to which it gave over 6 eV, HSE06 was 2 eV narrower than the measured gap on average."}}, "run_times": {"this_property": ["HSE06 single point with band energies (18 atoms, 16 k-points, bands at 5 k-points): 23 s on 16 vCPUs (Intel Xeon).", "r²SCAN+SOC single point with band energies (18 atoms, 3×3×3 k-mesh, with a search for the band edges over many further k-points): 9 s on 16 vCPUs (AMD EPYC).", "Together these used 8.5 vCPU-minutes.", "Of these, the runs added for a study of the band edges with spin–orbit coupling (methods run: r²SCAN+SOC) used 2.4 vCPU-minutes.", "A calculation may also rest on runs that weren't added for it."]}}